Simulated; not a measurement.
{"formula": "CaAg2CoF6", "space_group": "P2_1/c", "property": "magnetic ground state among collinear orders", "method": {"name": "r²SCAN+U (U = 2.3 eV on Co)", "program": "dft", "known_error": "On oxides and halides with a U in our tests, it told rightly whether a magnet has a net moment or is an antiferromagnet in 158 of 184, missed measured ordered moments by 0.3 μB on average, and gave an order to 10 of 11 that really have none. Its competing phases and elements may have used any of our builds. Put on one zero, their energies agreed within 0.13 meV per atom in nine of ten, but about one magnetic run in fifty ended in another state."}, "notes": ["The moments are spins alone, and a site's is that within a sphere whose radius is about 0.4 of its atom's shortest bond.", "In our tests on five chlorides and bromides, the gap in r²SCAN with a U was up to 1.5 eV too narrow. We have tested no fluoride, whose gap may be several eV too narrow."], "caution": "Some of these results are doubtful; see the notes after them.", "values": {"magnetic_order": "ferromagnetic", "kind_of_order_is_decided_in_this_method": false, "net_moment_μB_per_formula_unit": 3.0, "magnetisation_T": 0.25, "site_moments_μB": {"Co": 2.65}, "list_of_orders": [{"order": "spins opposed in all of the Co–Co pairs at 5.75 Å, all at 5.78 Å and none at 5.87 Å", "energy_meV_per_magnetic_atom": -0.1}, {"order": "spins opposed in all of the Co–Co pairs at 5.75 Å, none at 5.78 Å and none at 5.87 Å", "energy_meV_per_magnetic_atom": -0.1}, {"order": "spins opposed in all of the Co–Co pairs at 5.75 Å, half at 5.78 Å and none at 5.87 Å", "energy_meV_per_magnetic_atom": 0.0}, {"order": "spins opposed in none of the Co–Co pairs at 5.75 Å, half at 5.78 Å and all at 5.87 Å", "energy_meV_per_magnetic_atom": 0.0}, {"order": "parallel spins", "energy_meV_per_magnetic_atom": 0}]}, "structure": {"cell": {"a": 5.751, "b": 5.867, "c": 9.953, "beta": 124.86}, "sites": [["Ag", "4e", 0.2677, 0.0496, 0.751], ["Ca", "2a", 0, 0, 0], ["Co", "2d", 0.5, 0, 0.5], ["F", "4e", 0.1528, 0.0417, 0.263], ["F", "4e", 0.2765, 0.6956, 0.0585], ["F", "4e", 0.3673, 0.2187, 0.0594]], "relaxed_in": "r²SCAN+U (U = 2.3 eV on Co)", "starting_structure": "a calculated one from the Alexandria database"}, "ground_state": {"method": "r²SCAN+U", "program": "dft", "energy_above_hull_meV_per_atom": 36}, "notes_on_the_results": {"notes": ["By their coarse meshes of k-points, the list's energies can be several meV off.", "The lowest orders that were compared lie within 1 meV per magnetic atom of each other, so in this method the crystal would order only below about 10 K, if at all, unless other pairs of spins couple more strongly.", "The magnetic order is undecided, since the lowest states are too close to rank with confidence. One of them has opposed spins and no net moment, and the values are for another.", "This is the lowest state found from nine collinear starts. The list's distances and energies, per Co, are from rougher runs with fewer k-points, on the structure relaxed from parallel spins. The differences below zero are too small for those runs to tell, and the lowest had no final run. In the rougher runs, an opposed order at −0.1 meV per Co has a gap in r²SCAN+U that is 0.06 eV wider than parallel spins'. The list leaves out further states, from 0.0 up.", "The electrons with a U may settle in several states, and this is the lowest that a search found in this cell."]}}